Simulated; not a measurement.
{"formula": "Y3PdAl3Ge2", "space_group": "P-62m", "property": "electric field gradients and quadrupole couplings", "method": {"name": "r²SCAN", "program": "our DFT code", "known_error": "In our tests on 74 crystals, 83 quadrupole couplings of various elements lay typically 10% from the measured ones, and within 25% four times in five, though small ones can be far off."}, "notes": ["The gradients are for atoms at rest. Vzz is the tensor's principal value of largest size. A coupling is the size of eQVzz/h, for the isotope's tabulated quadrupole moment Q (Stone, IAEA, INDC(NDS)-0833, 2021).", "The gradient at Pd is what is left of large parts that cancel. In our repeats of gradients over 0.3 × 10²¹ V/m² that passed our other checks, our DFT code's and VASP's sizes differed by over a quarter at 3 of 36 sites of Pd and 12 of 55 of Pt."], "caution": "Some of these results are doubtful; see the notes after them.", "structure": {"cell": {"a": 6.967, "c": 4.248}, "sites": [["Y", "3f", 0.4146, 0, 0], ["Pd", "1a", 0, 0, 0], ["Al", "3g", 0.7683, 0, 0.5], ["Ge", "2d", "1/3", "2/3", 0.5]], "relaxed_in": "r²SCAN", "starting_structure": "a calculated one from the Open Quantum Materials Database"}, "values": {"sites": {"Y": {"Vzz_1e21_V_per_m2": -0.92, "asymmetry": 0.55}, "Pd": {"Vzz_1e21_V_per_m2": -0.33, "asymmetry": 0.0, "isotope": "105Pd", "quadrupole_coupling_size_MHz": 5.26, "highest_NQR_line_MHz": 1.58}, "Al": {"Vzz_1e21_V_per_m2": -1.84, "asymmetry": 0.01, "Vzz_axis": "along c", "isotope": "27Al", "quadrupole_coupling_size_MHz": 6.53, "highest_NQR_line_MHz": 1.96}, "Ge": {"Vzz_1e21_V_per_m2": -10.4, "asymmetry": 0.0, "isotope": "73Ge", "quadrupole_coupling_size_MHz": 49.2, "highest_NQR_line_MHz": 8.2}}}, "ground_state": {"method": "r²SCAN", "program": "our DFT code", "energy_above_hull_meV_per_atom": 0, "magnetic_order": "none"}, "notes_on_the_results": {"notes": ["By Löwdin's projections, Al's p orbital along the axis of Vzz holds 0.90 electrons, and the two across it 0.70 each on average. These counts move charge from anions to cations, so they compare only between sites with like neighbours, and to about 0.03 electron. In our tests such counts followed large changes of a gradient, but not always those of about 10%.", "At Y, Pd and Ge, a coarser mesh of k-points may change the gradient by up to a quarter, or by 0.04 × 10²¹ V/m² where it is small."]}, "run_times": {"this_property": ["Our DFT code, r²SCAN single point with electric field gradients (9 atoms, 2,736 k-points): 20 s on 16 vCPUs (AMD EPYC).", "Our DFT code, r²SCAN single point with electric field gradients (9 atoms, 1,215 k-points): 51 s on 4 vCPUs (Intel Xeon).", "Our DFT code, r²SCAN single point (9 atoms, 588 k-points): 48 s on 4 vCPUs (Intel Xeon).", "Together these used 12 vCPU-minutes."]}}